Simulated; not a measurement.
{"material": "TaPt₂ on AlGaSb₂(001)", "family": "metallic compounds on III–V and II–VI semiconductors", "design": {"semiconductor": "AlGaSb2", "face": "(001)", "contact": "TaPt2"}, "name": "TaPt₂ on AlGaSb₂(001)", "semiconductor": "AlGaSb2", "semiconductor_face": "(001)", "contact": "TaPt2", "contact_structure": "relaxed from COD 1523693", "contact_space_group": "Cmcm", "spin": "none, so any magnetic order is left out", "terminating_element": null, "segregated_element": null, "method": "Periodic cells of alternating semiconductor and contact, each with two interfaces and its own orientation of the contact, which takes the strain. The learned potential PET-MAD chose each cell's endings and arrangement. Our DFT code then relaxed all but the semiconductor's middle in r²SCAN (PAW, 480 eV). A barrier joins r²SCAN's Fermi level to the bulk's HSE06 band edges through the electrostatic potential in that middle, with spin–orbit coupling in the valence edge. It and the interface energy are means of the cell's two interfaces. The interface energy is against the bulk semiconductor and the strained contact, whose strain energy is the learned potential's, at the chemical potentials given, and against the pure element for any added atoms. A relaxation has settled once its forces are under 0.12 eV/Å and the next step promises under 0.03 eV, or once they are under 0.35 eV/Å and two steps have gained under 0.03 eV.", "check_against_measurements": {"summary": "This method failed its comparison with measurements on such contacts. Against 47 published barriers of cleanly laid contacts on III–V crystals, nearly all pure metals and two on an antimony-covered face, it was 0.30 eV off (root mean square), and 0.19 eV too low on average. The difference between two contacts on one crystal was 0.22 eV off, which is worse than the 0.17 eV of predicting none, though the difference between two semiconductors under one metal did beat that. These compounds, the ordered alloys and interface energies are unchecked. So these values are this method's, and aren't known to be a real contact's.", "properties": {}}, "notes": ["every interface is clean and at 0 K; the search lets the outer 3 to 4 Å of each crystal mix, which for a reactive metal can take up most or all of the contact, as that may be only 11 Å thick", "the search is short and can miss the lowest arrangement, and the barriers have no image lowering or band bending", "the k-mesh is shifted to leave out the zone's centre, so states at a band's very edge aren't sampled; a negative barrier means that the Fermi level lies in the band, and its size is rough", "VASP supplied the band edges' small steps from the k-mesh to the true extrema, and the spin–orbit shift", "AlGaSb₂ is an ordered crystal, which stands for the alloy with equal parts", "a parent compound's calculated gap is 0.2 to 0.4 eV too narrow, so this crystal's is probably narrower than the real alloy's"], "caution": "Some of these results are doubtful; see the notes after them.", "electron_barrier_eV": 0.51, "hole_barrier_eV": 0.33, "hse06_band_gap_eV": 0.85, "interface_energy_J_per_m2": 0.37, "values_are": "means over the cells", "cells_without_a_result": 0, "barrier_standard_error_eV": 0.09, "barrier_standard_error_is": "from the difference between a cell's two interfaces", "chemical_potentials_against_the_elements_eV": {"Al": -0.33, "Ga": -0.33, "Sb": -0.17, "Ta": -1.23, "Pt": -0.61}, "cells": [{"contact_face": "(100)", "contact_strains_percent": [2.2, 1.3], "area_angstrom2": 95.0, "formula": "Al28Ga20Pt63Sb40Ta24", "electron_barrier_eV": 0.54, "hole_barrier_eV": 0.31, "interface_energy_J_per_m2": 0.29, "rough_electron_barriers_at_the_semiconductors_upper_and_lower_faces_from_the_field_in_its_middle_eV": [0.67, 0.41], "k_mesh": [4, 4, 1], "largest_force_eV_per_angstrom": 0.109, "relaxation_settled": true, "thickest_mixed_layer_angstrom": 2.3, "contact_atoms": 87, "contact_atoms_over_3.6_angstrom_from_the_semiconductors": 46, "structure_from_the_learned_potential": {"lattice_angstrom": [[4.358, 8.716, 0.0], [-8.716, 4.358, 0.0], [-6.96, -2.383, 40.176]], "species": ["Ta", "Ta", "Ta", "Ta", "Ta", "Ta", "Ta", "Ta", "Pt", "Pt", "Pt", "Pt", "Pt", "Pt", "Pt", "Pt", "Pt", "Pt", "Al", "Al", "Al", "Al", "Al", "Al", "Sb", "Al", "Sb", "Pt", "Pt", "Pt", "Pt", "Sb", "Pt", "Sb", "Sb", "Ga", "Ga", "Ga", "Ga", "Ga", "Sb", "Sb", "Sb", "Sb", "Sb", "Al", "Al", "Al", "Al", "Al", "Sb", "Sb", "Sb", "Sb", "Sb", "Ga", "Ga", "Ga", "Ga", "Ga", "Sb", "Sb", "Sb", "Sb", "Sb", "Al", "Al", "Al", "Al", "Al", "Sb", "Sb", "Sb", "Sb", "Sb", "Ga", "Ga", "Ga", "Ga", "Ga", "Sb", "Sb", "Sb", "Sb", "Sb", "Al", "Al", "Al", "Al", "Al", "Sb", "Sb", "Sb", "Sb", "Sb", "Ga", "Ga", "Ga", "Ga", "Ga", "Sb", "Sb", "Sb", "Pt", "Pt", "Pt", "Pt", "Pt", "Sb", "Sb", "Al", "Al", "Al", "Al", "Pt", "Al", "Pt", "Al", "Pt", "Pt", "Pt", "Pt", "Pt", "Pt", "Pt", "Pt", "Pt", "Ta", "Ta", "Ta", "Ta", "Ta", "Ta", "Ta", "Ta", "Pt", "Pt", "Pt", "Pt", "Pt", "Pt", "Pt", "Pt", "Pt", "Pt", "Pt", "Pt", "Pt", "Pt", "Pt", "Pt", "Ta", "Ta", "Ta", "Ta", "Ta", "Ta", "Ta", "Ta", "Pt", "Pt", "Pt", "Pt", "Pt", "Pt", "Pt", "Pt", "Pt", "Pt", "Pt", "Pt", "Pt", "Pt", "Pt", "Pt"], "cartesian_positions_angstrom": [[2.082, 4.69, -15.442], [-2.193, 7.178, -15.244], [-3.607, 10.56, -15.445], [-1.236, 3.778, -15.438], [3.856, 9.229, -15.383], [-0.309, 11.687, -15.414], [-5.607, 6.062, -15.305], [0.767, 8.312, -15.224], [1.885, 10.61, -13.985], [-1.584, 9.972, -13.813], [-2.638, 12.636, -13.907], [0.697, 2.363, -13.86], [-3.194, 4.763, -13.855], [0.175, 5.175, -13.676], [2.728, 6.72, -13.82], [-4.28, 8.523, -13.812], [-5.507, 6.028, -12.604], [-0.307, 7.656, -12.814], [2.331, 4.112, -12.504], [-3.851, 10.84, -12.515], [-1.473, 3.627, -12.372], [-2.908, 6.834, -12.405], [-4.958, 3.405, -12.401], [-1.604, 9.208, -11.427], [1.484, 9.499, -11.631], [1.716, 6.608, -11.47], [0.848, 1.748, -11.188], [-4.05, 8.731, -10.993], [0.414, 4.444, -10.908], [-3.314, 4.744, -10.939], [3.692, 8.139, -10.906], [-5.108, 6.459, -9.866], [-0.318, 10.875, -10.19], [-1.12, 6.52, -10.165], [-3.072, 10.975, -9.696], [0.11, 4.295, -8.492], [-4.171, 3.998, -8.587], [-0.141, 0.011, -8.495], [-4.29, 8.766, -8.447], [-0.163, 9.042, -8.527], [-6.496, 4.397, -7.002], [2.244, 4.394, -6.919], [2.044, 8.706, -6.961], [-2.095, 4.333, -6.932], [-2.193, 8.686, -6.842], [-2.179, 10.896, -5.38], [-6.537, 6.537, -5.38], [2.179, 6.537, -5.38], [-2.179, 2.179, -5.38], [-2.179, 6.537, -5.38], [-4.358, 2.179, -3.836], [-4.358, 6.537, -3.836], [-4.358, 10.896, -3.836], [0.0, 2.179, -3.836], [0.0, 6.537, -3.836], [-4.358, 4.358, -2.304], [-4.358, 8.716, -2.304], [0.0, 0.0, -2.304], [0.0, 4.358, -2.304], [0.0, 8.716, -2.304], [-6.537, 4.358, -0.772], [2.179, 4.358, -0.772], [2.179, 8.716, -0.772], [-2.179, 4.358, -0.772], [-2.179, 8.716, -0.772], [-2.179, 10.896, 0.772], [-6.537, 6.537, 0.772], [2.179, 6.537, 0.772], [-2.179, 2.179, 0.772], [-2.179, 6.537, 0.772], [-4.358, 2.179, 2.316], [-4.358, 6.537, 2.316], [-4.358, 10.896, 2.316], [0.0, 2.179, 2.316], [0.0, 6.537, 2.316], [-4.358, 4.358, 3.848], [-4.358, 8.716, 3.848], [0.0, 0.0, 3.848], [0.0, 4.358, 3.848], [0.0, 8.716, 3.848], [-6.537, 4.358, 5.38], [2.179, 4.358, 5.38], [2.179, 8.716, 5.38], [-2.179, 4.358, 5.38], [-2.179, 8.716, 5.38], [-2.238, 10.906, 6.97], [-6.564, 6.511, 6.897], [2.198, 6.55, 6.984], [-2.12, 2.154, 6.852], [-2.124, 6.572, 6.924], [-4.363, 6.44, 8.361], [-4.286, 2.258, 8.35], [-0.014, 2.057, 8.448], [0.014, 6.62, 8.562], [-4.389, 11.042, 8.644], [-0.772, 4.305, 9.706], [-4.674, 8.647, 9.785], [-3.357, 4.411, 9.906], [0.258, 8.95, 10.053], [-0.256, 0.248, 10.544], [-5.932, 3.288, 10.971], [-2.504, 8.008, 11.264], [1.211, 3.128, 11.735], [1.947, 8.832, 11.836], [-5.029, 8.417, 12.259], [-0.867, 9.749, 12.351], [-3.959, 4.547, 12.363], [-7.262, 4.963, 12.554], [-1.254, 5.467, 12.492], [2.884, 6.529, 12.604], [-3.003, 2.297, 12.709], [-3.351, 9.747, 13.701], [-0.723, 0.725, 13.748], [-5.421, 6.225, 13.73], [1.216, 4.848, 13.783], [0.407, 7.998, 13.81], [-3.028, 7.074, 13.796], [-5.521, 3.118, 13.861], [-1.29, 3.374, 14.08], [-3.33, 12.076, 14.977], [1.034, 2.198, 14.997], [-1.359, 9.394, 15.138], [1.572, 9.965, 15.199], [-0.819, 6.13, 15.218], [-3.898, 4.597, 15.181], [2.564, 7.142, 15.179], [-5.179, 8.308, 15.21], [-2.963, 7.053, 16.576], [1.386, 4.867, 16.574], [-0.6, 0.445, 16.699], [-3.969, 10.171, 16.696], [-1.688, 3.623, 16.68], [-5.96, 5.713, 16.697], [-4.913, 2.596, 16.731], [0.428, 7.999, 16.746], [-1.786, 9.09, 17.868], [2.681, 6.97, 17.927], [-3.723, 4.797, 17.931], [0.563, 2.656, 17.801], [-7.133, 3.608, 17.844], [-2.79, 1.48, 17.956], [-5.285, 8.008, 17.911], [-0.891, 5.898, 17.92], [0.435, 7.994, 19.396], [-3.925, 10.129, 19.387], [-1.632, 3.625, 19.409], [-6.098, 5.771, 19.398], [-4.957, 2.546, 19.393], [-0.515, 0.459, 19.396], [-3.035, 7.065, 19.394], [1.368, 4.931, 19.378], [-1.748, 9.056, 20.73], [2.675, 6.99, 20.739], [-3.956, 4.719, 20.744], [0.464, 2.656, 20.757], [-2.735, 1.458, 20.74], [-7.118, 3.595, 20.739], [-0.789, 5.918, 20.738], [-5.161, 8.068, 20.734], [0.541, 8.064, 22.085], [-3.871, 10.196, 22.09], [-1.808, 3.722, 22.099], [-6.21, 5.83, 22.107], [-4.924, 2.392, 22.091], [-0.385, 0.422, 22.112], [-3.078, 6.885, 22.096], [1.401, 4.964, 22.084], [2.744, 7.106, 23.608], [-1.727, 8.88, 23.54], [0.402, 2.688, 23.622], [-4.157, 4.664, 23.595], [-2.564, 1.392, 23.613], [-7.016, 3.638, 23.722], [-0.787, 6.047, 23.53], [-5.235, 8.068, 23.506]]}, "structure_relaxed_in_r2scan": {"lattice_angstrom": [[4.358, 8.716, 0.0], [-8.716, 4.358, 0.0], [-6.874, -2.342, 40.239]], "species": ["Ta", "Ta", "Ta", "Ta", "Ta", "Ta", "Ta", "Ta", "Pt", "Pt", "Pt", "Pt", "Pt", "Pt", "Pt", "Pt", "Pt", "Pt", "Al", "Al", "Al", "Al", "Al", "Al", "Sb", "Al", "Sb", "Pt", "Pt", "Pt", "Pt", "Sb", "Pt", "Sb", "Sb", "Ga", "Ga", "Ga", "Ga", "Ga", "Sb", "Sb", "Sb", "Sb", "Sb", "Al", "Al", "Al", "Al", "Al", "Sb", "Sb", "Sb", "Sb", "Sb", "Ga", "Ga", "Ga", "Ga", "Ga", "Sb", "Sb", "Sb", "Sb", "Sb", "Al", "Al", "Al", "Al", "Al", "Sb", "Sb", "Sb", "Sb", "Sb", "Ga", "Ga", "Ga", "Ga", "Ga", "Sb", "Sb", "Sb", "Sb", "Sb", "Al", "Al", "Al", "Al", "Al", "Sb", "Sb", "Sb", "Sb", "Sb", "Ga", "Ga", "Ga", "Ga", "Ga", "Sb", "Sb", "Sb", "Pt", "Pt", "Pt", "Pt", "Pt", "Sb", "Sb", "Al", "Al", "Al", "Al", "Pt", "Al", "Pt", "Al", "Pt", "Pt", "Pt", "Pt", "Pt", "Pt", "Pt", "Pt", "Pt", "Ta", "Ta", "Ta", "Ta", "Ta", "Ta", "Ta", "Ta", "Pt", "Pt", "Pt", "Pt", "Pt", "Pt", "Pt", "Pt", "Pt", "Pt", "Pt", "Pt", "Pt", "Pt", "Pt", "Pt", "Ta", "Ta", "Ta", "Ta", "Ta", "Ta", "Ta", "Ta", "Pt", "Pt", "Pt", "Pt", "Pt", "Pt", "Pt", "Pt", "Pt", "Pt", "Pt", "Pt", "Pt", "Pt", "Pt", "Pt"], "cartesian_positions_angstrom": [[1.968, 4.683, -15.44], [-2.306, 7.108, -15.276], [-3.724, 10.512, -15.47], [-1.333, 3.802, -15.442], [3.82, 9.204, -15.364], [-0.399, 11.527, -15.409], [-5.727, 5.98, -15.332], [0.673, 8.296, -15.207], [1.881, 10.57, -13.991], [-1.747, 9.802, -13.884], [-2.704, 12.541, -13.954], [0.608, 2.415, -13.916], [-3.421, 4.705, -13.907], [0.102, 5.194, -13.705], [2.679, 6.723, -13.878], [-4.388, 8.45, -13.856], [-5.661, 5.966, -12.654], [-0.391, 7.614, -12.82], [2.268, 4.108, -12.499], [-3.951, 10.787, -12.524], [-1.583, 3.701, -12.436], [-3.02, 6.782, -12.476], [-5.036, 3.284, -12.45], [-1.669, 9.181, -11.455], [1.376, 9.434, -11.66], [1.644, 6.587, -11.516], [0.733, 1.759, -11.26], [-4.132, 8.71, -11.015], [0.324, 4.462, -10.948], [-3.428, 4.725, -10.955], [3.596, 8.126, -10.909], [-5.226, 6.434, -9.893], [-0.387, 10.864, -10.237], [-1.358, 6.454, -10.195], [-3.14, 10.974, -9.756], [0.112, 4.332, -8.528], [-4.146, 3.914, -8.581], [-0.129, -0.065, -8.489], [-4.271, 8.785, -8.479], [-0.084, 9.458, -8.296], [-6.479, 4.398, -7.013], [2.259, 4.395, -6.953], [2.086, 8.716, -6.931], [-2.081, 4.339, -6.941], [-2.178, 8.684, -6.865], [-2.179, 10.896, -5.38], [-6.537, 6.537, -5.38], [2.179, 6.537, -5.38], [-2.179, 2.179, -5.38], [-2.179, 6.537, -5.38], [-4.358, 2.179, -3.836], [-4.358, 6.537, -3.836], [-4.358, 10.896, -3.836], [0.0, 2.179, -3.836], [0.0, 6.537, -3.836], [-4.358, 4.358, -2.304], [-4.358, 8.716, -2.304], [0.0, 0.0, -2.304], [0.0, 4.358, -2.304], [0.0, 8.716, -2.304], [-6.537, 4.358, -0.772], [2.179, 4.358, -0.772], [2.179, 8.716, -0.772], [-2.179, 4.358, -0.772], [-2.179, 8.716, -0.772], [-2.179, 10.896, 0.772], [-6.537, 6.537, 0.772], [2.179, 6.537, 0.772], [-2.179, 2.179, 0.772], [-2.179, 6.537, 0.772], [-4.358, 2.179, 2.316], [-4.358, 6.537, 2.316], [-4.358, 10.896, 2.316], [0.0, 2.179, 2.316], [0.0, 6.537, 2.316], [-4.358, 4.358, 3.848], [-4.358, 8.716, 3.848], [0.0, 0.0, 3.848], [0.0, 4.358, 3.848], [0.0, 8.716, 3.848], [-6.537, 4.358, 5.38], [2.179, 4.358, 5.38], [2.179, 8.716, 5.38], [-2.179, 4.358, 5.38], [-2.179, 8.716, 5.38], [-2.219, 10.908, 6.984], [-6.534, 6.511, 6.893], [2.202, 6.563, 6.98], [-2.141, 2.15, 6.841], [-2.144, 6.575, 6.939], [-4.366, 6.403, 8.413], [-4.266, 2.297, 8.39], [-0.014, 2.103, 8.383], [0.024, 6.686, 8.564], [-4.386, 11.02, 8.654], [-0.714, 4.346, 9.662], [-4.735, 8.626, 9.795], [-3.287, 4.392, 9.948], [0.231, 9.006, 10.094], [-0.319, 0.25, 10.372], [-5.921, 3.406, 11.059], [-2.553, 7.953, 11.255], [1.178, 3.171, 11.63], [1.994, 8.786, 11.789], [-5.08, 8.38, 12.295], [-0.925, 9.724, 12.388], [-3.803, 4.484, 12.436], [-7.443, 5.048, 12.544], [-1.117, 5.518, 12.474], [3.008, 6.562, 12.726], [-3.088, 2.183, 12.737], [-3.317, 9.63, 13.672], [-0.843, 0.824, 13.792], [-5.493, 6.177, 13.64], [1.337, 4.738, 13.795], [0.42, 8.09, 13.827], [-2.982, 7.017, 13.846], [-5.634, 3.154, 13.868], [-1.434, 3.455, 14.062], [-3.566, 11.99, 14.771], [0.925, 2.202, 15.081], [-1.37, 9.401, 15.182], [1.536, 10.019, 15.268], [-0.69, 6.071, 15.212], [-4.044, 4.654, 15.231], [2.391, 7.072, 15.246], [-5.094, 8.166, 15.263], [-2.88, 7.007, 16.585], [1.462, 4.775, 16.593], [-0.628, 0.377, 16.701], [-4.006, 10.172, 16.652], [-1.731, 3.625, 16.664], [-6.029, 5.709, 16.688], [-4.948, 2.624, 16.723], [0.383, 8.008, 16.77], [-1.851, 9.102, 17.885], [2.642, 6.916, 17.961], [-3.771, 4.82, 17.958], [0.404, 2.638, 17.852], [-7.147, 3.605, 17.859], [-2.822, 1.485, 17.998], [-5.141, 7.928, 17.954], [-0.751, 5.814, 17.943], [0.383, 7.995, 19.401], [-3.96, 10.152, 19.387], [-1.71, 3.646, 19.434], [-6.142, 5.785, 19.402], [-4.996, 2.553, 19.41], [-0.58, 0.393, 19.407], [-2.877, 7.006, 19.426], [1.468, 4.788, 19.396], [-1.76, 9.072, 20.772], [2.639, 6.942, 20.774], [-3.971, 4.731, 20.77], [0.416, 2.612, 20.776], [-2.772, 1.45, 20.778], [-7.14, 3.621, 20.787], [-0.72, 5.874, 20.766], [-5.089, 8.024, 20.747], [0.527, 8.049, 22.108], [-3.879, 10.213, 22.129], [-1.837, 3.69, 22.145], [-6.206, 5.889, 22.132], [-4.949, 2.434, 22.139], [-0.492, 0.381, 22.158], [-3.032, 6.851, 22.155], [1.453, 4.851, 22.127], [2.668, 7.027, 23.62], [-1.725, 8.915, 23.56], [0.383, 2.618, 23.626], [-4.159, 4.705, 23.619], [-2.67, 1.375, 23.656], [-7.038, 3.676, 23.724], [-0.721, 5.966, 23.546], [-5.151, 8.068, 23.557]]}}, {"contact_face": "(101)", "contact_strains_percent": [1.3, 0.6], "area_angstrom2": 95.0, "formula": "Al26Ga21Pt48Sb40Ta18", "electron_barrier_eV": 0.54, "hole_barrier_eV": 0.31, "interface_energy_J_per_m2": 0.34, "rough_electron_barriers_at_the_semiconductors_upper_and_lower_faces_from_the_field_in_its_middle_eV": [0.77, 0.3], "k_mesh": [4, 4, 1], "largest_force_eV_per_angstrom": 0.078, "relaxation_settled": true, "thickest_mixed_layer_angstrom": 2.5, "contact_atoms": 66, "contact_atoms_over_3.6_angstrom_from_the_semiconductors": 22, "structure_from_the_learned_potential": {"lattice_angstrom": [[4.358, 8.716, 0.0], [-8.716, 4.358, 0.0], [-3.7, 2.531, 36.843]], "species": ["Pt", "Pt", "Pt", "Pt", "Pt", "Pt", "Pt", "Pt", "Al", "Ta", "Ta", "Ta", "Al", "Al", "Al", "Pt", "Al", "Pt", "Pt", "Pt", "Pt", "Pt", "Pt", "Pt", "Al", "Sb", "Sb", "Sb", "Sb", "Sb", "Ga", "Ga", "Ga", "Ga", "Ga", "Sb", "Sb", "Sb", "Sb", "Sb", "Al", "Al", "Al", "Al", "Al", "Sb", "Sb", "Sb", "Sb", "Sb", "Ga", "Ga", "Ga", "Ga", "Ga", "Sb", "Sb", "Sb", "Sb", "Sb", "Al", "Al", "Al", "Al", "Al", "Sb", "Sb", "Sb", "Sb", "Sb", "Ga", "Ga", "Ga", "Ga", "Ga", "Sb", "Sb", "Sb", "Sb", "Sb", "Al", "Al", "Al", "Al", "Al", "Sb", "Sb", "Sb", "Sb", "Sb", "Ga", "Ga", "Ga", "Ga", "Sb", "Ga", "Sb", "Sb", "Sb", "Sb", "Ga", "Al", "Al", "Al", "Al", "Pt", "Pt", "Pt", "Pt", "Pt", "Pt", "Pt", "Pt", "Ta", "Ta", "Al", "Ta", "Pt", "Pt", "Pt", "Pt", "Pt", "Pt", "Pt", "Pt", "Ta", "Ta", "Ta", "Ta", "Pt", "Pt", "Pt", "Pt", "Pt", "Pt", "Pt", "Pt", "Ta", "Ta", "Ta", "Ta", "Pt", "Pt", "Pt", "Pt", "Pt", "Pt", "Pt", "Pt", "Ta", "Ta", "Ta", "Ta"], "cartesian_positions_angstrom": [[-3.746, 7.722, -15.041], [0.569, 5.362, -14.855], [2.528, 9.51, -14.826], [-5.837, 3.377, -14.741], [-1.9, 3.638, -14.439], [-6.132, 6.248, -14.431], [-3.714, 10.523, -14.414], [-0.076, 8.023, -14.001], [-1.902, 6.178, -13.811], [-5.797, 8.851, -13.691], [-8.17, 4.428, -13.503], [-3.891, 2.054, -13.44], [-2.356, 8.827, -12.851], [-0.093, 3.993, -12.791], [-5.388, 4.779, -12.536], [-4.125, 7.068, -12.378], [2.006, 8.286, -12.454], [-1.212, 1.803, -12.31], [1.219, 5.852, -11.995], [-4.945, 11.002, -12.152], [-3.001, 4.315, -12.062], [-2.157, 11.308, -12.011], [-6.953, 6.86, -11.922], [-0.165, 8.957, -11.349], [-5.581, 8.715, -10.879], [-4.348, 2.685, -10.43], [-3.291, 6.294, -10.066], [0.028, 2.133, -10.007], [-0.378, 6.374, -10.009], [-3.756, 10.995, -9.873], [-0.01, 8.708, -8.717], [-4.275, 8.589, -8.575], [-0.03, 4.257, -8.39], [0.003, 0.048, -8.42], [-4.35, 4.446, -8.37], [-6.542, 4.382, -6.885], [2.228, 4.358, -6.948], [2.112, 8.72, -7.004], [-2.179, 4.328, -6.851], [-2.117, 8.729, -6.972], [-2.179, 10.896, -5.38], [-6.537, 6.537, -5.38], [2.179, 6.537, -5.38], [-2.179, 2.179, -5.38], [-2.179, 6.537, -5.38], [-4.358, 2.179, -3.836], [-4.358, 6.537, -3.836], [-4.358, 10.896, -3.836], [0.0, 2.179, -3.836], [0.0, 6.537, -3.836], [-4.358, 4.358, -2.304], [-4.358, 8.716, -2.304], [0.0, 0.0, -2.304], [0.0, 4.358, -2.304], [0.0, 8.716, -2.304], [-6.537, 4.358, -0.772], [2.179, 4.358, -0.772], [2.179, 8.716, -0.772], [-2.179, 4.358, -0.772], [-2.179, 8.716, -0.772], [-2.179, 10.896, 0.772], [-6.537, 6.537, 0.772], [2.179, 6.537, 0.772], [-2.179, 2.179, 0.772], [-2.179, 6.537, 0.772], [-4.358, 2.179, 2.316], [-4.358, 6.537, 2.316], [-4.358, 10.896, 2.316], [0.0, 2.179, 2.316], [0.0, 6.537, 2.316], [-4.358, 4.358, 3.848], [-4.358, 8.716, 3.848], [0.0, 0.0, 3.848], [0.0, 4.358, 3.848], [0.0, 8.716, 3.848], [-6.537, 4.358, 5.38], [2.179, 4.358, 5.38], [2.179, 8.716, 5.38], [-2.179, 4.358, 5.38], [-2.179, 8.716, 5.38], [-2.156, 10.921, 6.954], [-6.372, 6.518, 6.938], [2.193, 6.535, 6.834], [-2.234, 2.199, 6.971], [-2.372, 6.526, 6.931], [-0.027, 6.38, 8.236], [0.064, 2.101, 8.354], [-4.408, 10.894, 8.416], [-4.367, 6.213, 8.668], [-4.393, 2.228, 8.636], [-4.351, 8.598, 9.752], [-0.003, 8.489, 9.732], [0.342, 4.282, 9.786], [4.017, 8.709, 9.945], [-2.173, 8.929, 11.252], [-4.025, 3.014, 11.34], [1.816, 9.288, 11.542], [-1.623, 4.223, 11.536], [-6.365, 8.795, 11.495], [-7.494, 4.081, 12.172], [-0.782, 6.728, 12.283], [-3.249, 5.494, 13.316], [1.143, 2.985, 13.338], [3.267, 7.333, 13.425], [-0.898, 10.021, 13.422], [-5.163, 3.793, 13.455], [-0.67, 1.27, 13.47], [1.295, 5.837, 13.551], [-2.859, 7.976, 13.64], [-1.021, 4.067, 14.2], [1.147, 8.714, 14.23], [-3.172, 10.816, 14.386], [-5.321, 6.562, 14.368], [-5.278, 9.16, 15.041], [-7.469, 4.843, 15.069], [-3.102, 2.472, 15.118], [-0.97, 6.761, 15.083], [-3.214, 4.95, 15.73], [-1.066, 9.341, 15.808], [1.307, 3.25, 15.806], [3.516, 7.611, 15.86], [-5.529, 3.439, 16.359], [-3.292, 7.72, 16.395], [1.265, 6.002, 16.358], [-0.941, 1.623, 16.393], [-3.225, 10.549, 17.143], [-5.403, 6.196, 17.064], [1.237, 8.67, 17.055], [-0.977, 4.244, 17.041], [-0.866, 7.033, 17.755], [-3.085, 2.653, 17.803], [-7.617, 4.492, 17.774], [-5.418, 8.855, 17.701], [-3.142, 5.433, 18.471], [-0.959, 9.78, 18.546], [3.267, 7.204, 18.55], [1.046, 2.879, 18.516], [1.12, 5.678, 19.079], [-1.068, 1.33, 19.154], [-3.15, 8.044, 19.154], [-5.355, 3.681, 19.126], [-5.291, 6.502, 19.732], [-3.041, 10.81, 19.958], [1.077, 8.309, 19.758], [-1.132, 3.948, 19.715], [-7.496, 4.848, 20.611], [-5.278, 9.227, 20.502], [-1.166, 6.678, 20.527], [-3.269, 2.39, 20.675], [-3.339, 5.15, 21.112], [-1.038, 9.503, 21.193], [1.133, 3.182, 21.122], [3.41, 7.553, 21.138]]}, "structure_relaxed_in_r2scan": {"lattice_angstrom": [[4.358, 8.716, 0.0], [-8.716, 4.358, 0.0], [-3.705, 2.593, 36.845]], "species": ["Pt", "Pt", "Pt", "Pt", "Pt", "Pt", "Pt", "Pt", "Al", "Ta", "Ta", "Ta", "Al", "Al", "Al", "Pt", "Al", "Pt", "Pt", "Pt", "Pt", "Pt", "Pt", "Pt", "Al", "Sb", "Sb", "Sb", "Sb", "Sb", "Ga", "Ga", "Ga", "Ga", "Ga", "Sb", "Sb", "Sb", "Sb", "Sb", "Al", "Al", "Al", "Al", "Al", "Sb", "Sb", "Sb", "Sb", "Sb", "Ga", "Ga", "Ga", "Ga", "Ga", "Sb", "Sb", "Sb", "Sb", "Sb", "Al", "Al", "Al", "Al", "Al", "Sb", "Sb", "Sb", "Sb", "Sb", "Ga", "Ga", "Ga", "Ga", "Ga", "Sb", "Sb", "Sb", "Sb", "Sb", "Al", "Al", "Al", "Al", "Al", "Sb", "Sb", "Sb", "Sb", "Sb", "Ga", "Ga", "Ga", "Ga", "Sb", "Ga", "Sb", "Sb", "Sb", "Sb", "Ga", "Al", "Al", "Al", "Al", "Pt", "Pt", "Pt", "Pt", "Pt", "Pt", "Pt", "Pt", "Ta", "Ta", "Al", "Ta", "Pt", "Pt", "Pt", "Pt", "Pt", "Pt", "Pt", "Pt", "Ta", "Ta", "Ta", "Ta", "Pt", "Pt", "Pt", "Pt", "Pt", "Pt", "Pt", "Pt", "Ta", "Ta", "Ta", "Ta", "Pt", "Pt", "Pt", "Pt", "Pt", "Pt", "Pt", "Pt", "Ta", "Ta", "Ta", "Ta"], "cartesian_positions_angstrom": [[-3.763, 7.731, -15.06], [0.629, 5.492, -14.861], [2.612, 9.613, -14.836], [-5.83, 3.399, -14.716], [-1.874, 3.698, -14.435], [-6.118, 6.293, -14.418], [-3.694, 10.557, -14.402], [-0.087, 8.076, -13.968], [-1.895, 6.232, -13.788], [-5.816, 8.888, -13.685], [-8.172, 4.487, -13.475], [-3.846, 2.121, -13.443], [-2.332, 8.886, -12.815], [-0.045, 4.038, -12.817], [-5.388, 4.817, -12.516], [-4.08, 7.134, -12.365], [2.021, 8.349, -12.481], [-1.193, 1.877, -12.291], [1.191, 5.907, -11.961], [-4.953, 11.051, -12.153], [-2.997, 4.373, -12.076], [-2.182, 11.352, -11.985], [-6.939, 6.838, -11.923], [-0.128, 8.96, -11.305], [-5.616, 8.748, -10.904], [-4.325, 2.71, -10.46], [-3.302, 6.295, -10.05], [0.081, 2.111, -10.003], [-0.418, 6.4, -9.955], [-3.76, 10.979, -9.88], [-0.025, 8.725, -8.695], [-4.339, 8.568, -8.571], [-0.016, 4.248, -8.397], [0.003, 0.028, -8.398], [-4.333, 4.423, -8.359], [-6.536, 4.379, -6.887], [2.209, 4.348, -6.932], [2.11, 8.717, -7.004], [-2.164, 4.33, -6.856], [-2.152, 8.741, -7.003], [-2.179, 10.896, -5.38], [-6.537, 6.537, -5.38], [2.179, 6.537, -5.38], [-2.179, 2.179, -5.38], [-2.179, 6.537, -5.38], [-4.358, 2.179, -3.836], [-4.358, 6.537, -3.836], [-4.358, 10.896, -3.836], [0.0, 2.179, -3.836], [0.0, 6.537, -3.836], [-4.358, 4.358, -2.304], [-4.358, 8.716, -2.304], [0.0, 0.0, -2.304], [0.0, 4.358, -2.304], [0.0, 8.716, -2.304], [-6.537, 4.358, -0.772], [2.179, 4.358, -0.772], [2.179, 8.716, -0.772], [-2.179, 4.358, -0.772], [-2.179, 8.716, -0.772], [-2.179, 10.896, 0.772], [-6.537, 6.537, 0.772], [2.179, 6.537, 0.772], [-2.179, 2.179, 0.772], [-2.179, 6.537, 0.772], [-4.358, 2.179, 2.316], [-4.358, 6.537, 2.316], [-4.358, 10.896, 2.316], [0.0, 2.179, 2.316], [0.0, 6.537, 2.316], [-4.358, 4.358, 3.848], [-4.358, 8.716, 3.848], [0.0, 0.0, 3.848], [0.0, 4.358, 3.848], [0.0, 8.716, 3.848], [-6.537, 4.358, 5.38], [2.179, 4.358, 5.38], [2.179, 8.716, 5.38], [-2.179, 4.358, 5.38], [-2.179, 8.716, 5.38], [-2.146, 10.915, 6.957], [-6.371, 6.52, 6.934], [2.194, 6.537, 6.841], [-2.259, 2.187, 6.983], [-2.357, 6.531, 6.929], [-0.024, 6.371, 8.238], [0.063, 2.077, 8.334], [-4.397, 10.902, 8.416], [-4.358, 6.234, 8.674], [-4.413, 2.167, 8.672], [-4.34, 8.627, 9.776], [0.005, 8.422, 9.812], [0.343, 4.262, 9.749], [4.05, 8.713, 9.94], [-2.176, 9.014, 11.28], [-3.993, 3.016, 11.37], [1.871, 9.283, 11.516], [-1.573, 4.198, 11.554], [-6.386, 8.841, 11.464], [-7.446, 4.291, 12.158], [-0.809, 6.712, 12.233], [-3.219, 5.494, 13.302], [1.167, 3.081, 13.356], [3.336, 7.462, 13.372], [-0.836, 10.096, 13.416], [-5.157, 3.854, 13.454], [-0.635, 1.385, 13.514], [1.379, 5.955, 13.514], [-2.918, 8.041, 13.61], [-0.974, 4.238, 14.26], [1.21, 8.819, 14.229], [-3.161, 10.869, 14.346], [-5.286, 6.594, 14.364], [-5.267, 9.235, 14.982], [-7.446, 4.881, 15.078], [-3.077, 2.655, 15.124], [-0.918, 6.964, 15.028], [-3.096, 5.224, 15.756], [-0.963, 9.546, 15.819], [1.324, 3.271, 15.808], [3.49, 7.627, 15.835], [-5.4, 3.682, 16.345], [-3.194, 7.976, 16.41], [1.242, 6.04, 16.279], [-0.944, 1.63, 16.426], [-3.138, 10.759, 17.093], [-5.328, 6.393, 17.05], [1.264, 8.724, 17.039], [-0.957, 4.309, 17.01], [-0.867, 7.045, 17.733], [-3.08, 2.688, 17.82], [-7.491, 4.716, 17.794], [-5.341, 9.128, 17.652], [-3.16, 5.449, 18.502], [-0.983, 9.815, 18.535], [3.389, 7.448, 18.576], [1.144, 3.143, 18.528], [1.203, 5.888, 19.072], [-0.982, 1.525, 19.15], [-3.145, 8.133, 19.149], [-5.319, 3.748, 19.132], [-5.298, 6.55, 19.746], [-3.032, 10.843, 20.001], [1.194, 8.584, 19.75], [-1.044, 4.175, 19.729], [-7.494, 4.92, 20.624], [-5.269, 9.289, 20.512], [-1.084, 6.894, 20.517], [-3.166, 2.597, 20.702], [-3.251, 5.339, 21.111], [-0.938, 9.66, 21.187], [1.161, 3.279, 21.122], [3.426, 7.621, 21.155]]}}, {"contact_face": "(110)", "contact_strains_percent": [2.2, 0.4], "area_angstrom2": 95.0, "formula": "Al24Ga20Pt48Sb41Ta20", "electron_barrier_eV": 0.47, "hole_barrier_eV": 0.38, "interface_energy_J_per_m2": 0.46, "k_mesh": [4, 4, 1], "largest_force_eV_per_angstrom": 0.085, "relaxation_settled": true, "thickest_mixed_layer_angstrom": 0.8, "contact_atoms": 68, "contact_atoms_over_3.6_angstrom_from_the_semiconductors": 28, "structure_from_the_learned_potential": {"lattice_angstrom": [[4.358, 8.716, 0.0], [-8.716, 4.358, 0.0], [-4.445, -0.988, 36.813]], "species": ["Pt", "Pt", "Pt", "Pt", "Pt", "Pt", "Pt", "Pt", "Ta", "Ta", "Ta", "Ta", "Al", "Al", "Al", "Al", "Pt", "Pt", "Pt", "Pt", "Pt", "Pt", "Pt", "Pt", "Sb", "Sb", "Sb", "Sb", "Sb", "Sb", "Ga", "Ga", "Ga", "Ga", "Ga", "Sb", "Sb", "Sb", "Sb", "Sb", "Al", "Al", "Al", "Al", "Al", "Sb", "Sb", "Sb", "Sb", "Sb", "Ga", "Ga", "Ga", "Ga", "Ga", "Sb", "Sb", "Sb", "Sb", "Sb", "Al", "Al", "Al", "Al", "Al", "Sb", "Sb", "Sb", "Sb", "Sb", "Ga", "Ga", "Ga", "Ga", "Ga", "Sb", "Sb", "Sb", "Sb", "Sb", "Al", "Al", "Al", "Al", "Al", "Sb", "Sb", "Sb", "Sb", "Sb", "Ga", "Ga", "Ga", "Ga", "Ga", "Sb", "Sb", "Sb", "Sb", "Al", "Al", "Sb", "Pt", "Al", "Al", "Al", "Pt", "Pt", "Pt", "Pt", "Pt", "Pt", "Pt", "Ta", "Ta", "Ta", "Ta", "Pt", "Pt", "Pt", "Pt", "Pt", "Pt", "Pt", "Pt", "Ta", "Ta", "Ta", "Ta", "Pt", "Pt", "Pt", "Pt", "Pt", "Pt", "Pt", "Pt", "Ta", "Ta", "Ta", "Ta", "Pt", "Pt", "Pt", "Pt", "Pt", "Pt", "Pt", "Pt", "Ta", "Ta", "Ta", "Ta"], "cartesian_positions_angstrom": [[0.055, 0.91, -15.002], [-4.123, 3.342, -14.967], [-1.958, 7.648, -14.802], [2.357, 5.273, -14.785], [-4.335, 6.181, -14.606], [-2.076, 10.549, -14.498], [-0.052, 3.736, -14.534], [2.001, 8.0, -14.396], [-6.353, 4.474, -13.776], [0.007, 6.299, -13.579], [-2.086, 2.097, -13.624], [-4.184, 8.696, -13.54], [3.788, 8.345, -12.745], [-3.414, 4.69, -12.775], [-1.43, 9.038, -12.586], [1.737, 4.034, -12.555], [0.505, 1.805, -12.342], [-4.784, 2.675, -12.284], [-3.354, 10.888, -12.156], [-5.311, 6.631, -12.161], [1.02, 9.01, -12.09], [-1.079, 4.184, -12.085], [2.257, 6.403, -11.978], [-2.214, 6.791, -11.958], [-6.496, 4.423, -10.884], [0.026, 6.492, -10.398], [-3.644, 2.094, -9.994], [-0.681, 2.245, -10.019], [-4.715, 10.809, -9.956], [-3.99, 6.691, -9.936], [0.06, 8.619, -8.56], [-4.284, 4.414, -8.501], [-0.039, 4.409, -8.554], [4.283, 8.691, -8.509], [-4.36, 8.751, -8.358], [-6.538, 4.362, -6.969], [2.122, 4.349, -6.936], [2.159, 8.691, -6.888], [-2.145, 4.38, -6.895], [-2.114, 8.728, -6.945], [-2.179, 10.896, -5.38], [-6.537, 6.537, -5.38], [2.179, 6.537, -5.38], [-2.179, 2.179, -5.38], [-2.179, 6.537, -5.38], [-4.358, 2.179, -3.836], [-4.358, 6.537, -3.836], [-4.358, 10.896, -3.836], [0.0, 2.179, -3.836], [0.0, 6.537, -3.836], [-4.358, 4.358, -2.304], [-4.358, 8.716, -2.304], [0.0, 0.0, -2.304], [0.0, 4.358, -2.304], [0.0, 8.716, -2.304], [-6.537, 4.358, -0.772], [2.179, 4.358, -0.772], [2.179, 8.716, -0.772], [-2.179, 4.358, -0.772], [-2.179, 8.716, -0.772], [-2.179, 10.896, 0.772], [-6.537, 6.537, 0.772], [2.179, 6.537, 0.772], [-2.179, 2.179, 0.772], [-2.179, 6.537, 0.772], [-4.358, 2.179, 2.316], [-4.358, 6.537, 2.316], [-4.358, 10.896, 2.316], [0.0, 2.179, 2.316], [0.0, 6.537, 2.316], [-4.358, 4.358, 3.848], [-4.358, 8.716, 3.848], [0.0, 0.0, 3.848], [0.0, 4.358, 3.848], [0.0, 8.716, 3.848], [-6.537, 4.358, 5.38], [2.179, 4.358, 5.38], [2.179, 8.716, 5.38], [-2.179, 4.358, 5.38], [-2.179, 8.716, 5.38], [-2.122, 10.873, 6.994], [-6.562, 6.536, 6.902], [2.246, 6.526, 6.893], [-2.345, 2.183, 6.873], [-2.076, 6.567, 6.925], [-0.158, 2.074, 8.319], [-4.324, 6.641, 8.359], [0.139, 6.568, 8.496], [-4.351, 10.829, 8.505], [0.035, 10.746, 8.667], [-0.192, 4.241, 9.798], [-4.334, 4.424, 9.78], [3.724, 8.647, 9.876], [-4.491, 8.682, 10.144], [0.657, 8.54, 10.406], [-6.774, 4.946, 10.929], [-2.107, 5.528, 11.096], [1.873, 3.918, 11.54], [-2.38, 9.262, 11.929], [2.801, 8.011, 12.193], [-4.422, 4.65, 12.51], [-2.08, 2.063, 12.859], [0.332, 8.526, 12.927], [-0.039, 6.101, 13.237], [-4.461, 8.076, 13.338], [-2.503, 12.184, 13.117], [-6.252, 6.267, 13.288], [-4.474, 10.744, 13.467], [-2.114, 4.643, 13.613], [1.97, 4.812, 14.085], [-4.461, 2.674, 14.038], [-2.119, 7.407, 14.27], [-0.077, 0.572, 14.104], [-0.063, 3.257, 14.973], [2.137, 7.564, 14.895], [-2.216, 9.975, 14.938], [-4.21, 5.683, 15.121], [-6.386, 4.108, 15.5], [-2.223, 1.534, 15.564], [0.003, 5.895, 15.733], [-4.249, 8.395, 15.772], [-0.141, 8.724, 16.043], [-6.507, 6.796, 16.232], [-4.296, 11.181, 16.281], [-2.244, 4.257, 16.369], [-4.416, 2.724, 16.878], [0.049, 0.743, 16.896], [2.25, 5.084, 16.991], [-2.156, 7.07, 17.043], [-4.374, 5.348, 17.744], [0.142, 3.499, 17.677], [-2.217, 9.714, 17.62], [2.243, 7.896, 17.556], [-2.151, 1.93, 18.304], [-6.669, 3.761, 18.268], [0.082, 6.248, 18.474], [-4.406, 8.083, 18.498], [-2.112, 4.523, 19.119], [-6.562, 6.544, 19.048], [0.031, 8.9, 18.949], [-4.402, 10.904, 19.005], [-4.314, 2.987, 19.554], [-0.095, 0.489, 19.529], [-2.034, 7.33, 19.745], [2.108, 4.797, 19.642], [-0.038, 3.196, 20.563], [-4.269, 5.66, 20.57], [2.08, 7.577, 20.372], [-2.098, 10.058, 20.478], [-2.295, 1.689, 20.965], [-6.544, 4.006, 20.946], [-0.052, 5.992, 21.118], [-4.348, 8.354, 21.1]]}, "structure_relaxed_in_r2scan": {"lattice_angstrom": [[4.358, 8.716, 0.0], [-8.716, 4.358, 0.0], [-4.444, -1.002, 36.852]], "species": ["Pt", "Pt", "Pt", "Pt", "Pt", "Pt", "Pt", "Pt", "Ta", "Ta", "Ta", "Ta", "Al", "Al", "Al", "Al", "Pt", "Pt", "Pt", "Pt", "Pt", "Pt", "Pt", "Pt", "Sb", "Sb", "Sb", "Sb", "Sb", "Sb", "Ga", "Ga", "Ga", "Ga", "Ga", "Sb", "Sb", "Sb", "Sb", "Sb", "Al", "Al", "Al", "Al", "Al", "Sb", "Sb", "Sb", "Sb", "Sb", "Ga", "Ga", "Ga", "Ga", "Ga", "Sb", "Sb", "Sb", "Sb", "Sb", "Al", "Al", "Al", "Al", "Al", "Sb", "Sb", "Sb", "Sb", "Sb", "Ga", "Ga", "Ga", "Ga", "Ga", "Sb", "Sb", "Sb", "Sb", "Sb", "Al", "Al", "Al", "Al", "Al", "Sb", "Sb", "Sb", "Sb", "Sb", "Ga", "Ga", "Ga", "Ga", "Ga", "Sb", "Sb", "Sb", "Sb", "Al", "Al", "Sb", "Pt", "Al", "Al", "Al", "Pt", "Pt", "Pt", "Pt", "Pt", "Pt", "Pt", "Ta", "Ta", "Ta", "Ta", "Pt", "Pt", "Pt", "Pt", "Pt", "Pt", "Pt", "Pt", "Ta", "Ta", "Ta", "Ta", "Pt", "Pt", "Pt", "Pt", "Pt", "Pt", "Pt", "Pt", "Ta", "Ta", "Ta", "Ta", "Pt", "Pt", "Pt", "Pt", "Pt", "Pt", "Pt", "Pt", "Ta", "Ta", "Ta", "Ta"], "cartesian_positions_angstrom": [[0.093, 0.989, -15.023], [-4.15, 3.318, -15.004], [-1.984, 7.614, -14.807], [2.37, 5.31, -14.82], [-4.346, 6.195, -14.595], [-2.115, 10.546, -14.495], [-0.057, 3.778, -14.542], [1.997, 8.008, -14.42], [-6.376, 4.459, -13.794], [0.012, 6.322, -13.572], [-2.103, 2.128, -13.613], [-4.226, 8.72, -13.529], [3.809, 8.332, -12.792], [-3.436, 4.666, -12.781], [-1.445, 9.042, -12.573], [1.711, 4.04, -12.567], [0.467, 1.809, -12.326], [-4.804, 2.66, -12.3], [-3.37, 10.833, -12.114], [-5.314, 6.634, -12.153], [1.038, 9.026, -12.105], [-1.086, 4.15, -12.08], [2.256, 6.422, -11.99], [-2.236, 6.781, -12.01], [-6.55, 4.425, -10.951], [0.009, 6.503, -10.416], [-3.661, 2.081, -9.994], [-0.724, 2.282, -9.999], [-4.756, 10.803, -9.933], [-3.962, 6.696, -9.947], [0.04, 8.645, -8.552], [-4.296, 4.422, -8.513], [-0.041, 4.416, -8.539], [4.294, 8.705, -8.511], [-4.37, 8.738, -8.345], [-6.539, 4.364, -6.973], [2.126, 4.348, -6.93], [2.157, 8.692, -6.905], [-2.163, 4.38, -6.903], [-2.128, 8.724, -6.944], [-2.179, 10.896, -5.38], [-6.537, 6.537, -5.38], [2.179, 6.537, -5.38], [-2.179, 2.179, -5.38], [-2.179, 6.537, -5.38], [-4.358, 2.179, -3.836], [-4.358, 6.537, -3.836], [-4.358, 10.896, -3.836], [0.0, 2.179, -3.836], [0.0, 6.537, -3.836], [-4.358, 4.358, -2.304], [-4.358, 8.716, -2.304], [0.0, 0.0, -2.304], [0.0, 4.358, -2.304], [0.0, 8.716, -2.304], [-6.537, 4.358, -0.772], [2.179, 4.358, -0.772], [2.179, 8.716, -0.772], [-2.179, 4.358, -0.772], [-2.179, 8.716, -0.772], [-2.179, 10.896, 0.772], [-6.537, 6.537, 0.772], [2.179, 6.537, 0.772], [-2.179, 2.179, 0.772], [-2.179, 6.537, 0.772], [-4.358, 2.179, 2.316], [-4.358, 6.537, 2.316], [-4.358, 10.896, 2.316], [0.0, 2.179, 2.316], [0.0, 6.537, 2.316], [-4.358, 4.358, 3.848], [-4.358, 8.716, 3.848], [0.0, 0.0, 3.848], [0.0, 4.358, 3.848], [0.0, 8.716, 3.848], [-6.537, 4.358, 5.38], [2.179, 4.358, 5.38], [2.179, 8.716, 5.38], [-2.179, 4.358, 5.38], [-2.179, 8.716, 5.38], [-2.131, 10.871, 7.004], [-6.573, 6.538, 6.905], [2.238, 6.528, 6.912], [-2.322, 2.179, 6.895], [-2.083, 6.567, 6.924], [-0.133, 2.07, 8.35], [-4.331, 6.656, 8.351], [0.115, 6.588, 8.505], [-4.35, 10.83, 8.525], [0.024, 10.74, 8.674], [-0.216, 4.262, 9.796], [-4.316, 4.441, 9.768], [3.772, 8.644, 9.936], [-4.502, 8.67, 10.163], [0.626, 8.551, 10.418], [-6.732, 5.025, 10.962], [-2.142, 5.541, 11.079], [1.849, 3.973, 11.533], [-2.38, 9.403, 11.904], [2.756, 8.031, 12.199], [-4.402, 4.663, 12.499], [-2.058, 2.06, 12.893], [0.264, 8.512, 12.952], [-0.042, 6.091, 13.258], [-4.42, 8.131, 13.32], [-2.456, 12.253, 13.174], [-6.208, 6.335, 13.329], [-4.444, 10.807, 13.491], [-2.08, 4.631, 13.616], [1.994, 4.85, 14.086], [-4.453, 2.673, 14.049], [-2.122, 7.372, 14.301], [-0.018, 0.603, 14.164], [-0.007, 3.282, 14.992], [2.164, 7.597, 14.892], [-2.212, 9.938, 14.935], [-4.225, 5.646, 15.098], [-6.395, 4.014, 15.579], [-2.183, 1.604, 15.58], [0.057, 5.946, 15.768], [-4.272, 8.318, 15.781], [-0.084, 8.784, 16.033], [-6.517, 6.691, 16.272], [-4.324, 11.078, 16.277], [-2.196, 4.327, 16.368], [-4.373, 2.778, 16.894], [0.024, 0.682, 16.906], [2.227, 5.032, 16.986], [-2.139, 7.13, 17.044], [-4.296, 5.478, 17.768], [0.109, 3.396, 17.718], [-2.155, 9.817, 17.627], [2.198, 7.778, 17.56], [-2.2, 1.806, 18.338], [-6.586, 3.887, 18.346], [0.024, 6.158, 18.485], [-4.343, 8.223, 18.516], [-2.124, 4.461, 19.126], [-6.505, 6.609, 19.085], [0.005, 8.839, 18.992], [-4.361, 10.977, 19.023], [-4.334, 2.91, 19.592], [-0.024, 0.608, 19.568], [-2.098, 7.21, 19.766], [2.166, 4.916, 19.656], [0.028, 3.257, 20.597], [-4.279, 5.601, 20.625], [2.138, 7.663, 20.394], [-2.124, 9.968, 20.493], [-2.248, 1.71, 20.985], [-6.548, 3.955, 20.99], [-0.022, 6.032, 21.119], [-4.361, 8.32, 21.11]]}}], "notes_on_the_results": {"notes": ["the chemical potentials given are in the middle of the range that the two crystals allow; the search could add or remove atoms at those, as if from a reservoir, and the interface energy includes what that gained; had the two crystals been their only source, with pure elements left over, the same cells would give about 1.3 J/m², or less if those elements reacted in turn", "in 2 of its 3 cells the two crystals have mixed, so the interface isn't abrupt: the barrier there is that of the mixed layer found, and not of the contact's own crystal and face, and the interface energy includes the heat of that reaction, as far as this thin cell and short search let it go"]}, "run_times": ["structure search with the learned potential PET-MAD, 3 runs (153 to 175 atoms): 942 to 1,244 s each on 16 vCPUs (AMD EPYC).", "r²SCAN relaxation in our DFT code, 3 runs (153 to 175 atoms): 386 to 518 s each on 16 vCPUs (AMD EPYC).", "r²SCAN single point in our DFT code (175 atoms): 598 s on 60 vCPUs (AMD EPYC).", "r²SCAN single point in our DFT code, 2 runs (153 atoms): 159 to 288 s each on 60 vCPUs (AMD EPYC)."]}